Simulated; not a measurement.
{"formula": "Sr3AlSi3", "space_group": "C2/m", "property": "optical response and colour of a metal", "method": {"name": "r²SCAN", "program": "dft", "known_error": "In our tests on 21 metals, its reflectance near 633 nm missed the measured one by 4 percentage points in the median, but by 19 to 28 in copper, TiN and AuAl₂, and in an earlier test by 38 in VN."}, "notes": ["The spectrum is that of independent particles, without local fields or spin–orbit coupling. The free electrons' damping isn't calculated, but taken as 0.1 eV. The transitions between bands are smeared by 0.1 eV, and their lifetimes, which would smooth peaks and dips, are left out.", "A reflectance is a flat surface's at normal incidence, and the colour is that of its mirror reflection in daylight. They and ε are means over polarisations. The film is free-standing and has that mean ε, and the sunlight is AM1.5G. The sphere is far smaller than the wavelength, and a value for a range is a mean over photon energy. The dip is the lowest clear local minimum from 390 to 750 nm, and its place is only rough."], "values": {"unscreened_plasma_energy_of_free_electrons_eV": null, "polarisation_of_plasmon_and_onset": "none, as they are those of the mean ε", "lowest_plasmon_eV": null, "interband_onset_eV": null, "reflectance_percent": {"450 nm": 44, "550 nm": 44, "633 nm": 43, "650 nm": 42}, "permittivity_at_633_nm": {"ε1": 11, "ε2": 14}, "dip_in_reflectance": {"wavelength_nm": 720, "reflectance_percent": 39}, "interband_ε2": {"0.5 eV": 17, "0.75 eV": 24, "1 eV": 15, "1.25 eV": 12, "1.5 eV": 12, "2 eV": 15, "3 eV": 15, "5 eV": 6.2}, "colour_CIELAB": {"L*": 72, "a*": 1, "b*": -1, "C*": 1}, "sunlight_absorbed_by_an_opaque_piece_percent": 56, "daylight_through_a_10_nm_film_percent": 29, "width_of_hyperbolic_range_eV": 0.0, "absorption_of_a_small_sphere_in_water_um2_per_um3": {"400 to 700 nm": 12, "700 to 1350 nm": 5.4}, "mean_interband_ε2_from_800_to_2500_nm": 16}, "structure": {"cell": {"a": 11.766, "b": 4.626, "c": 14.385, "beta": 110.37}, "sites": [["Sr", "4i", 0.0198, 0, 0.3842], ["Sr", "4i", 0.1056, 0, 0.9233], ["Sr", "4i", 0.2345, 0, 0.2249], ["Al", "4i", 0.2773, 0, 0.6046], ["Si", "4i", 0.3288, 0, 0.4483], ["Si", "4i", 0.4073, 0, 0.9247], ["Si", "4i", 0.4638, 0, 0.774]], "relaxed_in": "r²SCAN", "starting_structure": "a calculated one from the Alexandria database"}, "ground_state": {"method": "r²SCAN", "program": "dft", "energy_above_hull_meV_per_atom": 47, "magnetic_order": "none"}, "notes_on_the_results": {"notes": ["In this method it is a semimetal, whose few free carriers depend on how the Fermi level is smeared. Their plasma energy comes out about 1.5 eV (1.8 along b, 1.3 nearly perpendicular to the ab plane and 1.2 at 3° from a), which is too rough to count as a value, and the plasmon gets none either.", "Up to 8 eV, the mean ε₂ of the transitions between bands has local peaks of 24 at 0.8 eV and 15 at 2.8 eV. It is already over 1 at 0.3 eV, the lowest energy that is looked at, so no onset is given.", "At 633 nm, depending on the polarisation, the reflectance runs from 40 to 47%, a contrast of 7 points.", "The absorption of a small sphere of it in water has no strong, clear peak between 0.5 and 5 eV, but rises to 87 μm² per μm³ by 5 eV. The sphere's plasmon needs ε₁ near −3.5 and a small ε₂.", "From 2.87 eV to 3.86 eV, ε₁ is negative for one polarisation and positive for another, and that is the widest of several such stretches. But to count as hyperbolic it has to be larger in size than ε₂ in both, and no such range is 0.05 eV wide. Within that stretch it comes nearest at 3.34 eV, where ε is −3.4 + 15i at 37° from c and 3.4 + 15i at 17° from a."]}, "run_times": {"this_property": ["r²SCAN single point with independent-particle optics (14 atoms, 180 k-points, 177 bands, k·p interpolation between the k-points): 53 s on 16 vCPUs (AMD EPYC)."]}}